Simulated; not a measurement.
{"title": "Selective deposition: Ru(tmm)(CO)₃ [tricarbonyl(trimethylenemethane)ruthenium] on a layer of the inhibitor Hacac [acetylacetone (enol)] on amorphous TiO₂ with 4.1 OH per nm²", "layer": {"each_molecule_binds_by": "Hacac + OH* → C₅H₇O₂* + H₂O", "molecules_in_the_full_cell": 3, "molecules_per_nm2": 2.0, "note": "The layer is taken as given here, whether or not it would form and last at a process's temperature."}, "notation": "A star marks what is bound to the surface, and an inhibitor's group is written as its formula in square brackets.", "series": [{"series": "Selective deposition: Ru(tmm)(CO)₃ [tricarbonyl(trimethylenemethane)ruthenium] on a layer of Hacac [acetylacetone (enol)] on each surface", "what_changes": "the surface"}, {"series": "Selective deposition: each precursor on a layer of Hacac [acetylacetone (enol)] on amorphous TiO₂ with 4.1 OH per nm²", "what_changes": "the precursor"}, {"series": "Selective deposition: Ru(tmm)(CO)₃ [tricarbonyl(trimethylenemethane)ruthenium] on a layer of each inhibitor on amorphous TiO₂ with 4.1 OH per nm²", "what_changes": "the inhibitor"}], "method": {"slab": "The slab is a free film of fixed area, which a learned potential quenched from the melt and r²SCAN+rVV10 relaxed. Its lower part is held, and its back is bare. r²SCAN+rVV10 chose the places of three split water molecules on top, and found none of the potential's annealed forms lower. Learned potentials proposed the layer's packing. For this record DFT relaxed all but the 47 held atoms of the slab's 153 (Ti₃₆C₁₅H₂₄O₇₈), in a periodic cell of 13.00 by 13.00 Å at 120° (1.46 nm²) that is 27.5 Å high. Those atoms and that height are the full layer's.", "dft": "Plane-wave PAW DFT, with a cutoff of 540 eV (around which the plane waves fade out), the Γ point alone, Gaussian smearing of 0.01 eV and a dipole correction. Each gas is one molecule in a box, at the same cutoff. Structures were converged on r²SCAN+rVV10's own forces, to 0.05 eV/Å, or at worst 0.1, unless a doubt says otherwise, by our optimiser, in which a learned potential only chooses the next point. Each energy is then a single point with a search for lower electronic states, magnetic ones included. The values in HSE06-D3(BJ), optB88-vdW, rev-vdW-DF2 and ωB97M-V are such single points on r²SCAN+rVV10's structures, and not those methods' own minima or saddles.", "search": "The structures were proposed by the potential PET-MAD (PET-MAD-S 1.6, learned from r²SCAN without spin), with D3(BJ) added. For binding, the whole precursor was dropped on the layer from up to 32 starts, and the lowest were briefly annealed with the layer. A reaction's own start counts as bound too, unless the potential's way in to it has a hump that would hinder it. A lower start behind such a hump is noted, or listed as a reaction if it binds by over 1.8 eV. Each search's energies count from the lowest, in DFT, of a few forms of the layer alone, among them any lower one that it had itself made. These reactions were searched, unless a note says otherwise: the sort that is fastest on the clean face and up to two others, at the roomiest places that the layer leaves, and the likeliest of a few sorts of attack on the inhibitor. For each, the precursor was lowered into the layer from up to 32 starts, held with its bonds half made, and annealed. The lowest structures were climbed to saddles, or scanned along those bonds. Where the top was low, the precursor was also drawn back out by stages, to look for a higher point on its way in. DFT then converged the best path's top and its products, but didn't follow the path between them. A saddle has a negative curvature in DFT along the reacting bonds, and may have soft unstable motions besides. Where none was reached, the top is a structure that springs held, without the springs' energy, which can lie above or below the true saddle. Where the way in has a top too, the values are for the one whose free energy at 500 K is estimated to be higher, and each rate takes whichever is higher by its own method and temperature. A second learned potential also annealed some of the best structures, and its structure is used where DFT found that clearly lower. A lower pose or path, or another reaction altogether, may exist.", "warnings": "The optimiser's points go through the program's interface for dynamics, which can warn of a trajectory's energy whenever the search jumps to an unrelated structure. A real change of electronic state at a given structure shows against its single point, and is then listed as a doubt.", "states": "All of these are r²SCAN+rVV10's, unless a key names another method. An atom's number is its place in the cell, and a bonded neighbour is any atom within about 1.3 times the sum of the covalent radii, which at a saddle can be a mere contact. Energies count from the surface before the step, with any arriving gas far away. A slab's gap and edges are those of the whole thin slab at its k-points, surface states and underside included, so they aren't the material's own. The dipole is the whole cell's, and is positive where its positive end is on top. The room above a site is the mean distance to the inhibitors' nearest heavy atom from points 1.5, 3 and 4.5 Å above it, each counted up to 6 Å. Positions are those of the precursor and the atoms that hold it, with the vacuum along +z.", "rates": "Rates are by transition-state theory, from each named method's energies on r²SCAN+rVV10's structures, with a value for each temperature. The spread is the range of the methods' logarithms. rev-vdW-DF2 and optB88-vdW are close kin, so their agreement shows little. Gases are ideal, with their translation, rigid rotation, symmetry number and spin. Calculated vibrations are r²SCAN+rVV10's harmonic ones, of the whole molecule and of the surface's light atoms that it engages. A small imaginary one counts as real, and any under 50 cm⁻¹ is raised to that. Estimated vibrations come from a rule of ours, which turns a gas's rigid motions into soft vibrations and is fitted to calculated ones, so their prefactors are only typical ones. On 919 calculated states, most of them outside that fit, it misses the free energy's thermal part by 12% on average (about 13-fold in a rate at 280 °C), and by far more with bulky ligands, so it's shifted to match a like calculated state where there is one. For a bulky precursor that is bonded or reacting on an insulator's layer, that shift instead comes from fits of ours to how tightly its structure is held, made on about 4,000 calculated states. With each face left out in turn, they miss those states' thermal part by 5% on average (about threefold in a rate at 250 °C). They're less sure in the most crowded states, and at a top that is no saddle. Every site is taken to cover 0.2 nm², to match the calculated one, to ignore its neighbours and to trap each molecule that strikes it while it's empty. Desorption follows from that by detailed balance. “At once” marks a constant over kT/h, about 10¹³ s⁻¹, where this theory fails and no spread is given. A reaction's rate is how fast an unreacted site is converted for good, if that were its only reaction. A product can fall back until its by-product leaves, or until a further step uses it up, which is assumed to take a second. Only the time that a site spends unreacted is counted, so a rate can exceed that step's. The rate includes the wait for a molecule, so it can't exceed the collisions, and methods that all reach that limit may still differ on the barrier. Tunnelling, other conformers and a weakly bound molecule's free gliding are left out, so the spread isn't the whole error. These are single steps on an ideal face, and not rates of growth."}, "known_errors": ["A second check judged r²SCAN+rVV10's mean errors by pass marks that we fixed beforehand. Its measurements are mostly of small molecules, and its desorptions mostly of weakly bound ones, near 200 K. The 55 free-energy barriers to desorption from metals were 22% off, mostly too high, which passes, but is no better than guessing one value for all (rev-vdW-DF2 was 30% off, mostly too low, and misses). Without Au and Ag r²SCAN+rVV10's error is 32%, which would miss. The 31 on bare oxides and graphite were 18% off, which passes (rev-vdW-DF2 was 29% off, and misses). The 20 prefactors of desorption were 1.5 decades off, mostly too high, which only just passes, but is no better than guessing one value for all. The 16 free-energy barriers to a first reaction on metals were 26% off, mostly too low, which misses (rev-vdW-DF2 was 26% off, mostly too low, and misses). The 14 free-energy barriers to a layer's decomposition on metals were 51% off, mostly too high, which misses, and is no better than guessing one value for all (rev-vdW-DF2 was 50% off, and misses). The worst was four times too high, in a perfect layer that left its fragments no free site, and 3 more layers gave no value. The 10 chances that a precursor reacts at a collision were 4.2 decades off, too high in 8, which misses, and is no better than guessing one value for all (rev-vdW-DF2 was 4.0 decades off, too high in 8, and misses). About half of those references are our estimates from the dose that saturates a face, whereas the calculation is for its best site. The 12 chances that H₂ or CH₄ reacts at a collision with a metal were 1.6 decades off, too high in 12, which passes (rev-vdW-DF2 was 1.0 decades off, too high in 10, and passes). The 43 full layers' densities were 27% off, which misses. On metals the outcome was right for 42 of 43 molecules that react on heating, and 18 of 27 that leave whole, which misses. Another 5 of its slowest cases hadn't ended. No rate was checked for a precursor of Mo, Ru or Hf, on a native oxide, or for any precursor on a layer.", "The layer is one packing in a small periodic cell, on an ideal slab, and a missing molecule repeats in every cell. A real layer has a range of gaps, and boundaries and dirt, and can spread aside to make room. A co-reactant can also change it, as by hydrolysing a silane's remaining ligands. So these numbers don't say whether a real film grows. No barrier in a layer has been checked against a measurement.", "Forty cases on layers were searched again, from another seed and with twice the effort. In r²SCAN+rVV10, 76 bound states moved by 0.06 eV on average (5% of the binding), and three were lower by 0.2 to 0.9 eV. 126 reactions' tops moved by 0.15 eV (13% of their mean distance from the gas's level): 12 were lower by 0.2 to 1.3 eV, and 14 higher by 0.2 to 1.0. Both searches share their potentials and their rules for sites, and can miss the same path.", "Outside the rates, energies are electronic ones, extrapolated to no smearing, with no zero-point, thermal or entropy terms and no spin–orbit coupling. They hold for this slab and coverage, and the slab's size wasn't varied for this case.", "These are calculated steps on ideal slabs, and no forecast of whether or where a film grows, even where the methods agree. A rule that we built on such steps called 22 of 50 published cases of selective deposition rightly (44%), where always saying “no selectivity” gets 25."], "on_the_layer_with_one_molecule_missing": {"the_layer_alone": {"room_above_the_roomiest_site_Å": 5.0, "gap_eV": {"r²SCAN+rVV10": 2.67, "HSE06-D3(BJ)": 3.62}, "band_edges_from_the_vacuum_eV": {"r²SCAN+rVV10": {"highest_filled": -5.93, "lowest_empty": -3.26}, "HSE06-D3(BJ)": {"highest_filled": -6.41, "lowest_empty": -2.78}}, "dipole_e_Å": 1.41}, "binding": {"value": {"quantity": "adsorption energy of the whole precursor, which is negative where it binds", "eV": {"r²SCAN+rVV10": -0.79, "HSE06-D3(BJ)": -0.88, "optB88-vdW": -0.97, "rev-vdW-DF2": -0.62, "ωB97M-V": -0.85}, "agreement": "The slab's 5 methods with dispersion agree on the sign, and span 0.35 eV, or 44% of r²SCAN+rVV10's value."}, "held_by": "no bond or hydrogen bond, going by distances", "shortest_distances_Å": {"its O to the face's Ti": 3.26}, "height_of_its_Ru_above_the_undisturbed_layer's_highest_heavy_atom_Å": -0.9, "bader_charge_of_the_bound_molecule_e": -0.01}, "reactions": [{"sort": "addition of the face's O–H to its tmm ligand and its Ru", "equation": "O–H* + Ru(tmm)(CO)₃ → O–Ru(CO)₃(tmm·H)*"}, {"sort": "loss of its CO to the gas", "equation": "Ru(tmm)(CO)₃ → Ru(tmm)(CO)₂* + CO"}, {"sort": "an attack at a lone pair of the inhibitor's O", "equation": "[C₅H₇O₂]* + Ru(tmm)(CO)₃ → [C₅H₇O₂]Ru(tmm)(CO)₂* + CO", "outcome": "DFT converged a saddle. On the way in between the inhibitors, the potential found no hump that lay above both its own top of the reaction and a level 1.1 eV under the gas.", "doubts": ["Some of these results are doubtful; see the notes after them."], "values": [{"quantity": "energy of the saddle, from the layer and the gas apart", "eV": {"r²SCAN+rVV10": 1.3, "HSE06-D3(BJ)": 1.19, "optB88-vdW": 1.04, "rev-vdW-DF2": 1.4, "ωB97M-V": 1.07}, "agreement": "The slab's 5 methods with dispersion agree on the sign, and span 0.36 eV, or 28% of r²SCAN+rVV10's value."}, {"quantity": "barrier, from the bound precursor to the saddle", "eV": {"r²SCAN+rVV10": 2.09, "HSE06-D3(BJ)": 2.07, "optB88-vdW": 2.01, "rev-vdW-DF2": 2.02, "ωB97M-V": 1.92}, "agreement": "The slab's 5 methods with dispersion span 0.17 eV, or 8% of r²SCAN+rVV10's value."}, {"quantity": "reaction energy with all the products on the surface, from the layer and the gas apart", "eV": {"r²SCAN+rVV10": 1.03, "HSE06-D3(BJ)": 0.89, "optB88-vdW": 0.78, "rev-vdW-DF2": 1.13, "ωB97M-V": 0.72}, "agreement": "The slab's 5 methods with dispersion agree on the sign, and span 0.41 eV, or 40% of r²SCAN+rVV10's value."}, {"quantity": "reaction energy with its last product in the gas, from the layer and the gas apart", "eV": {"r²SCAN+rVV10": 1.25, "HSE06-D3(BJ)": 1.11, "optB88-vdW": 1.05, "rev-vdW-DF2": 1.31, "ωB97M-V": 0.93}, "agreement": "The slab's 5 methods with dispersion agree on the sign, and span 0.38 eV, or 30% of r²SCAN+rVV10's value."}], "states": [{"state": "the reaction's top", "energy_eV": 1.3, "lengths_Å": {"Ru142–O120": 2.84, "Ru142–C153": 2.82}, "height_of_its_Ru_above_the_undisturbed_layer's_highest_heavy_atom_Å": -0.1, "bonded_neighbours_Å": {"O120": "C118 1.30, Ti67 2.00", "C153": "O154 1.13"}, "bader_charges_e": {"O120": -1.23, "Ru142": 0.88, "C153": 1.17}, "gap_eV": {"r²SCAN+rVV10": 2.16, "HSE06-D3(BJ)": 3.1}, "dipole_e_Å": 1.41}, {"state": "the products on the surface", "energy_eV": 1.03, "lengths_Å": {"Ru142–O120": 2.34, "Ru142–C153": 3.97}, "height_of_its_Ru_above_the_undisturbed_layer's_highest_heavy_atom_Å": -0.1, "bonded_neighbours_Å": {"C153": "O154 1.13"}, "bader_charges_e": {"O120": -1.23, "Ru142": 0.9, "C153": 1.2}, "gap_eV": {"r²SCAN+rVV10": 2.07, "HSE06-D3(BJ)": 3.05}, "dipole_e_Å": 1.26}, {"state": "the surface without what leaves", "energy_eV": 1.25, "lengths_Å": {"Ru142–O120": 2.36}, "height_of_its_Ru_above_the_undisturbed_layer's_highest_heavy_atom_Å": -0.3, "bader_charges_e": {"O120": -1.23, "Ru142": 0.9}, "gap_eV": {"r²SCAN+rVV10": 2.03, "HSE06-D3(BJ)": 3.01}, "dipole_e_Å": 1.24}], "notes_on_the_results": {"doubts": ["Its saddle wasn't followed down to the reactants and the products."]}}], "rates": {"celsius": [150, 250, 350], "gas_pressure_Pa": 10, "log10_collisions_with_a_site_per_second": [4.2, 4.2, 4.1], "the_whole_molecule": {"vibrations": "estimated", "entropy_of_adsorption_J_per_mol_K_at_250_C_and_1_bar": -184, "desorption": {"log10_prefactor_per_second_at_250_C": 17.6, "arrhenius_activation_energy_eV_at_250_C": {"r²SCAN+rVV10": 0.67, "rev-vdW-DF2": 0.51, "optB88-vdW": 0.85, "HSE06-D3(BJ)": 0.76, "ωB97M-V": 0.74}, "log10_rate_constant_per_second": {"r²SCAN+rVV10": [9.5, 11.1, 12.1], "rev-vdW-DF2": [11.5, 12.7, "at once"], "optB88-vdW": [7.4, 9.4, 10.7], "HSE06-D3(BJ)": [8.4, 10.2, 11.4], "ωB97M-V": [8.7, 10.4, 11.6], "spread": [4.1, 3.3, null]}}, "log10_share_of_sites_taken_if_it_did_not_react": {"r²SCAN+rVV10": [-5.3, -6.9, -8.0], "rev-vdW-DF2": [-7.3, -8.5, -9.3], "optB88-vdW": [-3.2, -5.2, -6.5], "HSE06-D3(BJ)": [-4.2, -6.0, -7.2], "ωB97M-V": [-4.5, -6.3, -7.4], "spread": [4.1, 3.3, 2.8]}}, "reactions": [{"equation": "O–H* + Ru(tmm)(CO)₃ → O–Ru(CO)₃(tmm·H)*"}, {"equation": "Ru(tmm)(CO)₃ → Ru(tmm)(CO)₂* + CO"}, {"equation": "[C₅H₇O₂]* + Ru(tmm)(CO)₃ → [C₅H₇O₂]Ru(tmm)(CO)₂* + CO, where the inhibitor's group is in square brackets", "vibrations": "estimated", "over_its_transition_state_from_the_bound_molecule": {"log10_prefactor_per_second_at_250_C": 13.1, "log10_rate_constant_per_second": {"r²SCAN+rVV10": [-11.5, -6.8, -3.6], "rev-vdW-DF2": [-10.7, -6.1, -3.0], "optB88-vdW": [-10.5, -6.0, -2.9], "HSE06-D3(BJ)": [-11.2, -6.5, -3.4], "ωB97M-V": [-9.5, -5.2, -2.2], "spread": [2.0, 1.6, 1.4]}}, "log10_rate_per_site_per_second_if_it_were_the_only_reaction": {"r²SCAN+rVV10": [-16.7, -13.7, -11.5], "rev-vdW-DF2": [-17.9, -14.6, -12.3], "optB88-vdW": [-13.6, -11.1, -9.4], "HSE06-D3(BJ)": [-15.4, -12.6, -10.6], "ωB97M-V": [-14.0, -11.4, -9.6], "spread": [4.3, 3.5, 2.9]}}]}}, "notes_on_the_results": {"doubts": ["This is one patch of 1.5 nm² of one glass, whose sites differ from each other and from other patches'. It has a hollow about 5 Å deep. In r²SCAN+rVV10 its three water molecules gain 1.35, 1.05 and 0.44 eV in turn, so the last is too weakly bound to stay even in moist air, and the second would probably desorb in a hot, dry reactor."]}, "run_times": ["annealing of the layer with the learned potential PET-MAD and D3(BJ), 2 runs (141 to 153 atoms): 340 to 415 s each on 16 vCPUs (AMD EPYC).", "search for the precursor's poses on the layer with the learned potential PET-MAD and D3(BJ), 2 runs (158 to 170 atoms): 1,095 to 1,295 s each on 16 vCPUs (AMD EPYC).", "search for the precursor's reaction in the layer with the learned potential PET-MAD and D3(BJ), 6 runs (158 to 170 atoms): 2,426 to 3,425 s each on 16 vCPUs (AMD EPYC).", "r²SCAN+rVV10 relaxation of a molecule in the DFT code, with the learned potential PET-MAD choosing the steps, 2 runs (2 to 17 atoms): 14 to 42 s each on 8 vCPUs (AMD EPYC).", "r²SCAN+rVV10 single point of a molecule in the DFT code, with a search for lower electronic states, 2 runs (2 to 17 atoms): 18 to 45 s each on 8 vCPUs (AMD EPYC).", "r²SCAN+rVV10 relaxation, with the learned potential PET-MAD choosing the steps, 23 runs (141 to 170 atoms): 33 to 333 s each on 16 vCPUs (AMD EPYC, Intel Xeon).", "anneals by molecular dynamics, and relaxations with a learned potential, and not DFT, 10 runs (158 to 170 atoms): 67 to 189 s each on one shared H100.", "r²SCAN+rVV10 single point, with a search for lower electronic states, 20 runs (141 to 170 atoms): 145 to 1,565 s each on 16 vCPUs (AMD EPYC, Intel Xeon).", "r²SCAN+rVV10 search for a saddle in the DFT code, with the learned potential PET-MAD choosing the steps, 11 runs (158 to 170 atoms): 127 to 3,290 s each on 16 vCPUs (AMD EPYC, Intel Xeon).", "rev-vdW-DF2 single point, with a search for lower electronic states, 2 runs (141 to 153 atoms): 96 to 232 s each on 16 vCPUs (Intel Xeon).", "optB88-vdW single point, with a search for lower electronic states, 2 runs (141 to 153 atoms): 49 to 88 s each on 16 vCPUs (AMD EPYC).", "HSE06-D3(BJ) single point, with a search for lower electronic states, 2 runs (141 to 153 atoms): 20 to 22 s each on one H100.", "ωB97M-V single point, with a search for lower electronic states, 2 runs (141 to 153 atoms): 47 to 49 s each on one H100.", "rev-vdW-DF2 single point of a molecule in the DFT code, with a search for lower electronic states, 2 runs (2 to 17 atoms): 12 to 36 s each on 8 vCPUs (AMD EPYC).", "optB88-vdW single point of a molecule in the DFT code, with a search for lower electronic states, 2 runs (2 to 17 atoms): 10 to 38 s each on 8 vCPUs (AMD EPYC).", "HSE06-D3(BJ) single point of a molecule in the DFT code, with a search for lower electronic states (17 atoms): 16 s on one H200.", "ωB97M-V single point of a molecule in the DFT code, with a search for lower electronic states (17 atoms): 24 s on one H200.", "HSE06-D3(BJ) single point of a molecule in the DFT code, with a search for lower electronic states (2 atoms): 11 s on 8 vCPUs (AMD EPYC).", "ωB97M-V single point of a molecule in the DFT code, with a search for lower electronic states (2 atoms): 28 s on 8 vCPUs (AMD EPYC).", "rev-vdW-DF2 single points on 9 structures in the DFT code, with a search for lower electronic states, 2 runs (158 to 170 atoms): 651 to 668 s each on 16 vCPUs (AMD EPYC).", "optB88-vdW single points on 9 structures in the DFT code, with a search for lower electronic states, 2 runs (158 to 170 atoms): 590 to 784 s each on 16 vCPUs (AMD EPYC).", "HSE06-D3(BJ) single points on 9 structures in the DFT code, with a search for lower electronic states (170 atoms): 200 s on one H100.", "a run of the DFT code that needed more memory (170 atoms): 8,084 s on 16 vCPUs (AMD EPYC).", "ωB97M-V single points on 9 structures in the DFT code, with a search for lower electronic states (170 atoms): 15,649 s on 32 vCPUs (Intel Xeon).", "HSE06-D3(BJ) single points on 9 structures in the DFT code, with a search for lower electronic states (158 atoms): 4,486 s on 16 vCPUs (AMD EPYC).", "ωB97M-V single points on 9 structures in the DFT code, with a search for lower electronic states (158 atoms): 19,986 s on 16 vCPUs (AMD EPYC).", "r²SCAN+rVV10 force constants by finite differences in the DFT code, 3 runs (141 to 158 atoms): 165 to 876 s each on 16 vCPUs (AMD EPYC).", "r²SCAN+rVV10 force constants by finite differences in the DFT code (17 atoms): 810 s on 8 vCPUs (AMD EPYC)."]}